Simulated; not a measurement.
{"formula": "Cu3RhF9", "space_group": "Cc", "property": "magnetic ground state among collinear orders", "method": {"name": "r²SCAN+U (U = 3 eV on Cu)", "program": "dft", "known_error": "It can choose the wrong order, or give one to a crystal that really has none, and on three antiferromagnets of divalent Cu in our tests, r²SCAN with a U made the strongest coupling 1.3 to 1.9 times the measured one. Its competing phases and elements may have used any of our builds. Put on one zero, their energies agreed within 0.13 meV per atom in nine of ten, but about one magnetic run in fifty ended in another state."}, "notes": ["The moments are spins alone, and a site's is that within a sphere whose radius is about 0.4 of its atom's shortest bond.", "A label such as Cu1 counts that element's sites, in the structure's order.", "In our tests on five chlorides and bromides, the gap in r²SCAN with a U was up to 1.5 eV too narrow. We have tested no fluoride, whose gap may be several eV too narrow.", "Where Cu is beyond divalent, the gap and the moments can be false: r²SCAN with a U gave both to LaCuO₃, whose films are paramagnetic metals (Wang et al., arXiv:2504.07369, 2025)."], "caution": "Some of these results are doubtful; see the notes after them.", "values": {"magnetic_order": "ferrimagnetic", "kind_of_order_is_decided_in_this_method": false, "net_moment_μB_per_formula_unit": 1.0, "magnetisation_T": 0.071, "site_moments_μB": {"Cu1": -0.76, "Cu2": 0.8, "Cu3": 0.79, "F3": 0.03, "F4": 0.04, "F5": 0.04, "F7": -0.05, "F9": 0.05}, "list_of_orders": [{"order": "spins opposed in none of the Cu1–Cu2 pairs at 3.23 Å, all of the Cu1–Cu3 pairs at 3.35 Å, none at 3.58 Å, none of the Cu2–Cu3 pairs at 3.89 Å and none of the bridged Cu2–Cu3 pairs at 3.95 Å", "energy_meV_per_magnetic_atom": -2.2}, {"order": "spins opposed in all of the Cu1–Cu2 pairs at 3.23 Å, all of the Cu1–Cu3 pairs at 3.35 Å, all at 3.58 Å, all of the Cu2–Cu3 pairs at 3.89 Å and half of the bridged Cu2–Cu3 pairs at 3.95 Å", "energy_meV_per_magnetic_atom": -2.0}, {"order": "spins opposed in none of the Cu1–Cu2 pairs at 3.23 Å, all of the Cu1–Cu3 pairs at 3.35 Å, none at 3.58 Å, none of the Cu2–Cu3 pairs at 3.89 Å and all of the bridged Cu2–Cu3 pairs at 3.95 Å", "energy_meV_per_magnetic_atom": -2.0}, {"order": "the ground state's order (spins opposed in all of the Cu1–Cu2 pairs at 3.23 Å, all of the Cu1–Cu3 pairs at 3.35 Å, all at 3.58 Å, none of the Cu2–Cu3 pairs at 3.89 Å and none of the bridged Cu2–Cu3 pairs at 3.95 Å)", "energy_meV_per_magnetic_atom": -1.7}, {"order": "parallel spins", "energy_meV_per_magnetic_atom": 0}]}, "structure": {"cell": {"a": 16.383, "b": 4.708, "c": 10.666, "beta": 127.22}, "sites": [["Cu", "4a", 0, 0.015, 0], ["Cu", "4a", 0.125, 0.2973, 0.3939], ["Cu", "4a", 0.3685, 0.2053, 0.1103], ["Rh", "4a", 0.2488, 0.2775, 0.2564], ["F", "4a", 0.0677, 0.0232, 0.9133], ["F", "4a", 0.1268, 0.0819, 0.216], ["F", "4a", 0.1526, 0.4504, 0.589], ["F", "4a", 0.2291, 0.5016, 0.3991], ["F", "4a", 0.2659, 0.0434, 0.1176], ["F", "4a", 0.3428, -0.0069, 0.9217], ["F", "4a", 0.3684, 0.477, 0.2935], ["F", "4a", 0.4375, 0.5057, 0.5942], ["F", "4a", 0.4863, -0.0117, 0.2684]], "relaxed_in": "r²SCAN+U (U = 3 eV on Cu)", "starting_structure": "a calculated one from the Alexandria database"}, "ground_state": {"method": "r²SCAN+U", "program": "dft", "energy_above_hull_meV_per_atom": 122}, "notes_on_the_results": {"notes": ["By their coarse meshes of k-points, the list's energies can be several meV off.", "The magnetic order is undecided, since the lowest states are too close to rank with confidence. One of them has opposed spins and no net moment, and the values are for another. Spins are opposed in all of the Cu1–Cu2 pairs at 3.23 Å and in all of the Cu1–Cu3 pairs at 3.35 Å. The pairs that F bridges at over 140° are Cu–F–Cu at 3.89 Å (162°), all parallel.", "No state is clearly lower than this one, of those found from 31 collinear starts. The list's distances and energies, per Cu, are from rougher runs with fewer k-points, on the structure relaxed from parallel spins. With the full k-points, and relaxed only where that promised a gain, this state lies 1.7 meV per Cu below parallel spins. Relaxing this order promised next to no gain, so its structure is the one to which the parallel start relaxed. The order that is lowest in the list has no final run to set against this one, so the pattern of the opposed spins is in doubt. The gap depends on the order: in r²SCAN+U and on the same k-points, another state, with opposed spins and no net moment, has a gap that is 0.08 eV wider. The list leaves out further states, from −1.9 up.", "The electrons with a U may settle in several states, and this is the lowest that a search found in this cell."]}}